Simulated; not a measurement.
{"material": "amorphous SiO₂/largely crystalline HfO₂ with an oxide layer of 75% Sn and 25% Li", "family": "dipole layers between amorphous silica and largely crystalline hafnia", "design": {"dopant": "Sn", "codopant": "Li", "share": 25}, "added_cations_1e14_per_cm2": {"Li": 1.81, "Sn": 5.44}, "method": "Learned potentials made this structure. NEP89 quenched the two films, and PET-MAD relaxed them, and then, with every mass set to 25 u, melted the middle of the stack at 5000 K, held it at 3200 K for 4.5 ps, cooled it to 1400 K in 9 ps and then to 100 K, and relaxed it. r²SCAN at 500 eV (PAW, Γ point, dipole correction) then relaxed it for up to 12 steps, towards 0.12 eV/Å. Atoms tagged 0 stayed where the potentials put them, and those tagged 2 moved as one body. The undoped stacks' and crystalline oxides' values were calculated beforehand in the DFT code, with the same PAW files. A threshold shift is the vacuum step of a blank, which is the same stack with a layer of HfO₂, less this stack's.", "check_against_measurements": "This method missed its check: for six elements, differences between mean shifts were 0.32 V off, where 0.25 was allowed and predicting no change gives 0.44. That supports a large change's direction, and not its size. The other quantities are unchecked. No measured shift was compared for Li. No measured shift was compared for Sn.", "limits": "There is no silicon channel, gate metal or fixed charge, and the layer was put at the interface by hand. The potentials have no explicit long-range electrostatics. PET-MAD's energies favour large dipoles more than r²SCAN's do, so it probably exaggerates differences between layers. The slab's free faces can set its gap. The melt's height is fixed by an assumed volume for each oxide, which the added thickness mostly repeats.", "note": "This is one small glass. Its step scatters from glass to glass by 0.6 to 1.2 V, depending on the layer, so only the mean of many is a prediction. A state's shares are as the DFT code divides it among the atoms, and another division would give other shares.", "zero_of_the_shifts": "The blank only adds HfO₂ to HfO₂, which should shift nothing, yet its vacuum step lies 0.26 ± 0.05 V from that of the stack with no layer, for an unknown cause. So the zero of these shifts is unsure by about that much, and those from the blank were mostly more negative than the measured ones.", "threshold_shift_of_all_cells_V": {"mean": -0.307, "standard_error": 0.076, "cells": 122, "mean_from_the_stack_with_no_layer": -0.059}, "left_out_of_the_mean_because": "the gap was under 0.2 eV", "r2SCAN": {"vacuum_step_hafnia_less_silica_eV": -1.056, "slab_gap_eV": 0.032, "highest_filled_state_shares": {"O": 0.94, "Si": 0.04, "Hf": 0.0, "Li": 0.02, "Sn": 0.0}, "lowest_empty_state_shares": {"O": 0.96, "Si": 0.0, "Hf": 0.04, "Li": 0.0, "Sn": 0.0}, "threshold_shift_V": -0.621, "largest_force_left_eV_per_angstrom": 0.079, "dopants": {"Li": {"effective_coordination_number": 2.81, "oxygen_bond_angstrom": 1.959, "share_of_its_oxygens_on_Si": 1.0, "share_of_its_oxygens_on_Hf": 0.14}, "Sn": {"effective_coordination_number": 4.43, "oxygen_bond_angstrom": 2.041, "share_of_its_oxygens_on_Si": 0.35, "share_of_its_oxygens_on_Hf": 0.5}}, "Si_O_Si_bridges": 44, "oxygens_on_one_Si": 9, "O_O_bonds": 0}, "structure_from_the_learned_potentials": {"cell_angstrom": [10.5, 10.5, 29.0], "elements": "O O O O Si O O Si Si Si O O Si O O O O Si Si O O O O O Si Si O Si O O O O O Si Si Si O Si Si Si Si O O O O O O Si O O O O O O O O O O Si Si Si O O Si O O Si O O O Si O O O Hf O O Hf O O O Hf O O Hf O Hf Hf O O O O Hf Hf Hf O O O Hf Hf O O O O O O O Hf Hf Hf Hf O O Hf Hf O O O O Hf O O Hf Hf O Hf O Hf O O O Hf O O O O O O Hf O O O O O O Li Sn Sn O Li O O Sn O O Sn O O Sn Sn O O O O O", "tags": "010010111110011101101110100110101000000001110010011010100001000001101110212112121222212221121112211222222211111112221111121121121212121222221211111111111111111111111", "positions_angstrom": [[6.782, 2.084, 7.584], [9.334, 8.445, 10.581], [2.41, 1.189, 8.381], [6.141, 0.869, 5.344], [5.501, 6.424, 14.329], [6.708, 7.78, 6.613], [5.29, 6.886, 12.582], [9.75, 9.815, 11.338], [0.048, 5.255, 9.913], [7.318, 10.051, 13.271], [3.453, 3.432, 12.778], [4.824, 8.987, 5.465], [7.979, 6.825, 7.031], [5.216, 1.979, 11.911], [4.716, 6.129, 9.965], [1.017, 6.382, 10.637], [10.348, 5.186, 8.266], [2.302, 9.512, 10.974], [8.445, 7.235, 9.965], [9.706, 1.882, 7.987], [0.852, 10.017, 11.57], [7.08, 9.029, 14.465], [9.07, 5.789, 10.355], [5.014, 4.557, 7.781], [5.173, 0.502, 11.309], [10.426, 5.354, 6.651], [1.465, 5.712, 6.199], [3.058, 4.738, 13.676], [2.154, 9.186, 9.43], [2.702, 5.34, 8.476], [0.305, 3.804, 10.6], [10.083, 3.88, 6.094], [8.807, 9.826, 12.618], [9.359, 0.531, 8.821], [7.016, 2.098, 5.971], [4.957, 0.007, 6.072], [5.346, 5.989, 5.523], [6.513, 0.741, 8.441], [1.21, 9.049, 8.104], [5.143, 7.518, 6.132], [9.977, 2.309, 6.44], [6.969, 7.053, 10.602], [2.597, 8.177, 11.849], [4.409, 5.187, 14.404], [9.336, 6.486, 6.155], [7.905, 10.429, 8.46], [3.627, 10.447, 11.243], [2.366, 6.455, 7.35], [0.948, 1.643, 6.105], [6.007, 9.931, 12.227], [5.952, 0.775, 9.931], [7.331, 5.355, 7.22], [2.756, 5.75, 12.455], [8.602, 1.874, 5.631], [3.908, 3.612, 10.114], [1.222, 7.476, 7.895], [6.362, 3.542, 5.571], [3.753, 7.246, 6.996], [2.174, 0.802, 6.785], [5.752, 6.162, 11.243], [5.979, 4.816, 6.501], [10.334, 9.829, 8.38], [5.356, 10.391, 7.67], [4.13, 4.898, 9.098], [1.809, 9.721, 6.757], [4.255, 7.308, 17.86], [4.607, 3.433, 11.64], [3.577, 0.885, 5.965], [9.413, 0.687, 10.442], [7.367, 1.106, 13.654], [1.646, 6.833, 12.094], [8.545, 7.534, 8.35], [7.628, 5.68, 21.829], [9.483, 4.174, 19.503], [2.376, 6.799, 22.126], [2.603, 7.058, 19.894], [6.652, 9.303, 17.55], [9.378, 1.548, 22.127], [0.502, 6.635, 17.774], [7.625, 8.206, 21.637], [8.833, 0.12, 16.145], [4.126, 4.216, 23.226], [4.118, 2.959, 21.643], [5.876, 8.172, 23.589], [2.375, 1.55, 22.127], [9.924, 2.752, 13.996], [5.878, 6.798, 22.121], [4.125, 9.465, 23.224], [2.378, 5.365, 23.656], [4.575, 10.487, 16.4], [9.562, 2.505, 16.671], [0.623, 8.206, 21.64], [7.592, 8.43, 19.44], [3.794, 8.58, 16.298], [4.079, 3.238, 19.527], [5.879, 5.364, 23.649], [0.624, 2.956, 21.645], [7.08, 3.248, 15.243], [5.569, 0.47, 18.281], [5.877, 1.548, 22.126], [9.377, 2.921, 23.597], [2.374, 8.172, 23.595], [5.876, 0.112, 23.652], [2.377, 0.114, 23.653], [4.126, 0.433, 21.834], [7.626, 2.956, 21.642], [5.955, 4.298, 19.635], [9.347, 5.853, 18.418], [7.594, 3.093, 19.449], [0.838, 2.99, 19.449], [4.188, 8.373, 19.618], [2.122, 9.565, 16.157], [6.022, 6.11, 16.107], [0.626, 9.461, 23.224], [7.627, 9.46, 23.222], [9.377, 0.111, 23.654], [9.57, 7.949, 15.444], [9.086, 9.526, 18.782], [5.9, 7.01, 19.853], [9.432, 0.801, 18.074], [9.046, 6.945, 20.012], [7.627, 0.431, 21.835], [2.369, 5.879, 18.222], [5.807, 5.771, 18.159], [9.375, 8.169, 23.592], [2.637, 0.802, 17.004], [1.196, 4.063, 17.609], [7.628, 4.214, 23.222], [5.793, 1.815, 20.005], [9.375, 5.363, 23.651], [2.302, 4.411, 19.757], [0.627, 4.213, 23.229], [2.459, 1.91, 20.085], [5.875, 2.924, 23.594], [3.577, 9.897, 18.589], [0.627, 0.43, 21.834], [0.628, 5.678, 21.836], [2.375, 2.923, 23.599], [9.378, 6.797, 22.122], [4.118, 8.208, 21.64], [9.371, 1.748, 19.919], [4.125, 5.682, 21.834], [7.418, 1.581, 18.08], [4.104, 4.748, 17.998], [5.906, 9.615, 19.841], [4.446, 8.478, 12.902], [8.006, 8.762, 16.212], [0.602, 6.775, 15.39], [2.006, 1.99, 15.613], [2.117, 2.53, 9.528], [2.414, 6.828, 16.166], [7.089, 5.993, 13.968], [8.41, 1.836, 15.147], [0.645, 7.038, 13.334], [5.817, 4.541, 11.612], [9.271, 3.145, 12.008], [1.72, 4.671, 14.596], [4.692, 7.838, 14.697], [0.643, 3.387, 15.755], [7.697, 5.031, 15.618], [4.14, 1.976, 17.964], [9.759, 5.168, 15.795], [7.611, 4.643, 17.754], [7.866, 7.17, 17.732], [0.9, 1.269, 18.151]]}, "structure_after_r2SCAN": {"cell_angstrom": [10.5, 10.5, 29.0], "elements": "O O O O Si O O Si Si Si O O Si O O O O Si Si O O O O O Si Si O Si O O O O O Si Si Si O Si Si Si Si O O O O O O Si O O O O O O O O O O Si Si Si O O Si O O Si O O O Si O O O Hf O O Hf O O O Hf O O Hf O Hf Hf O O O O Hf Hf Hf O O O Hf Hf O O O O O O O Hf Hf Hf Hf O O Hf Hf O O O O Hf O O Hf Hf O Hf O Hf O O O Hf O O O O O O Hf O O O O O O Li Sn Sn O Li O O Sn O O Sn O O Sn Sn O O O O O", "tags": "010010111110011101101110100110101000000001110010011010100001000001101110212112121222212221121112211222222211111112221111121121121212121222221211111111111111111111111", "positions_angstrom": [[6.782, 2.084, 7.584], [9.363, 8.507, 10.578], [2.41, 1.189, 8.381], [6.141, 0.869, 5.344], [5.534, 6.85, 14.116], [6.708, 7.78, 6.613], [5.235, 7.109, 12.387], [9.79, 9.876, 11.328], [0.124, 5.344, 9.872], [7.395, 10.335, 13.203], [3.548, 3.645, 12.917], [4.824, 8.987, 5.465], [7.979, 6.825, 7.031], [5.182, 2.104, 11.95], [4.742, 6.172, 9.875], [1.071, 6.53, 10.497], [10.348, 5.186, 8.266], [2.346, 9.634, 10.908], [8.498, 7.278, 9.965], [9.706, 1.882, 7.987], [0.898, 10.102, 11.516], [7.094, 9.441, 14.483], [9.152, 5.844, 10.393], [5.014, 4.557, 7.781], [5.201, 0.665, 11.287], [10.426, 5.354, 6.651], [1.465, 5.712, 6.199], [3.136, 5.051, 13.626], [2.202, 9.26, 9.374], [2.702, 5.34, 8.476], [0.438, 3.905, 10.559], [10.083, 3.88, 6.094], [8.862, 9.926, 12.615], [9.359, 0.531, 8.821], [7.016, 2.098, 5.971], [4.957, 0.007, 6.072], [5.346, 5.989, 5.523], [6.513, 0.741, 8.441], [1.21, 9.049, 8.104], [5.143, 7.518, 6.132], [9.977, 2.309, 6.44], [7.011, 7.094, 10.537], [2.685, 8.291, 11.733], [4.44, 5.627, 14.335], [9.336, 6.486, 6.155], [7.905, 10.429, 8.46], [3.678, 10.551, 11.203], [2.366, 6.455, 7.35], [0.948, 1.643, 6.105], [6.09, 10.126, 12.176], [5.955, 0.949, 9.907], [7.331, 5.355, 7.22], [2.766, 5.849, 12.274], [8.602, 1.874, 5.631], [3.89, 3.674, 10.175], [1.222, 7.476, 7.895], [6.362, 3.542, 5.571], [3.753, 7.246, 6.996], [2.174, 0.802, 6.785], [5.762, 6.261, 11.152], [5.979, 4.816, 6.501], [10.334, 9.829, 8.38], [5.356, 10.391, 7.67], [4.13, 4.898, 9.098], [1.809, 9.721, 6.757], [4.369, 8.025, 17.603], [4.612, 3.572, 11.7], [3.577, 0.885, 5.965], [9.432, 0.732, 10.426], [7.526, 1.42, 13.438], [1.703, 6.982, 11.937], [8.545, 7.534, 8.35], [7.704, 6.352, 21.578], [9.544, 4.81, 19.277], [2.452, 7.471, 21.875], [2.693, 7.702, 19.634], [6.817, 9.986, 17.393], [9.454, 2.22, 21.876], [0.566, 7.176, 17.543], [7.702, 8.878, 21.386], [8.977, 0.656, 15.938], [4.202, 4.888, 22.975], [4.194, 3.631, 21.392], [5.953, 8.844, 23.338], [2.452, 2.222, 21.876], [9.974, 3.199, 13.812], [5.955, 7.47, 21.87], [4.202, 10.137, 22.972], [2.455, 6.037, 23.404], [4.658, 10.936, 16.294], [9.589, 3.046, 16.492], [0.7, 8.878, 21.388], [7.653, 9.063, 19.244], [3.843, 9.07, 15.955], [4.198, 3.898, 19.252], [5.956, 6.036, 23.398], [0.701, 3.628, 21.393], [7.127, 3.698, 14.989], [5.683, 1.097, 18.087], [5.954, 2.22, 21.874], [9.454, 3.592, 23.346], [2.45, 8.844, 23.344], [5.953, 0.784, 23.401], [2.454, 0.786, 23.402], [4.202, 1.105, 21.582], [7.702, 3.628, 21.39], [6.043, 4.969, 19.386], [9.383, 6.459, 18.176], [7.667, 3.725, 19.205], [0.865, 3.641, 19.21], [4.251, 9.055, 19.384], [2.21, 10.172, 15.98], [6.088, 6.659, 15.866], [0.703, 10.133, 22.973], [7.704, 10.132, 22.971], [9.454, 0.783, 23.403], [9.756, 8.52, 15.304], [9.202, 10.047, 18.46], [5.976, 7.682, 19.61], [9.499, 1.378, 17.871], [9.118, 7.576, 19.761], [7.704, 1.103, 21.584], [2.435, 6.495, 18.019], [5.898, 6.431, 17.916], [9.452, 8.841, 23.341], [2.726, 1.382, 16.905], [1.254, 4.629, 17.396], [7.705, 4.886, 22.971], [5.862, 2.494, 19.751], [9.452, 6.035, 23.4], [2.375, 5.039, 19.549], [0.704, 4.885, 22.977], [2.547, 2.573, 19.803], [5.952, 3.596, 23.342], [3.585, 10.688, 18.558], [0.704, 1.102, 21.583], [0.705, 6.35, 21.584], [2.452, 3.595, 23.348], [9.455, 7.469, 21.871], [4.194, 8.88, 21.388], [9.449, 2.381, 19.676], [4.202, 6.354, 21.583], [7.51, 2.172, 17.875], [4.177, 5.42, 17.766], [5.973, 10.277, 19.649], [4.476, 8.743, 12.564], [8.19, 9.3, 16.112], [0.649, 7.202, 15.165], [2.061, 2.519, 15.459], [2.03, 2.624, 9.525], [2.471, 7.411, 15.938], [7.12, 6.41, 13.723], [8.473, 2.306, 14.923], [0.676, 7.291, 13.133], [5.824, 4.671, 11.62], [9.274, 3.343, 11.799], [1.795, 5.159, 14.545], [4.714, 8.297, 14.376], [0.656, 3.878, 15.572], [7.728, 5.495, 15.379], [4.256, 2.627, 17.684], [9.78, 5.675, 15.594], [7.671, 5.21, 17.5], [7.863, 7.747, 17.532], [0.978, 1.861, 17.985]]}, "run_times": ["melt and quench of 2 cells with the learned potential PET-MAD, 64 runs (165 atoms): 2,043 to 7,352 s each on 4 vCPUs (AMD EPYC, Intel Xeon).", "r²SCAN relaxation, 126 runs (165 atoms): 115 to 735 s each on 16 vCPUs (AMD EPYC, Intel Xeon).", "HSE06 single point, 3 runs (165 atoms): 440 to 572 s each on 16 vCPUs (AMD EPYC)."]}